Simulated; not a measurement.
{"formula": "CaY7", "space_group": "Fm-3m", "property": "electric field gradients and quadrupole couplings", "method": {"name": "r²SCAN", "program": "dft", "known_error": "In our tests on 74 crystals, none a known magnet or with a U, 83 quadrupole couplings lay typically 10% from the measured ones, but small ones can be far off, and in four salts with nearly degenerate d orbitals Fe's Mössbauer splittings were mostly 1.6 to 3 times too large."}, "notes": ["The gradients are for atoms at rest. Vzz is the tensor's principal value of largest size. A coupling is the size of eQVzz/h, for the isotope's tabulated quadrupole moment Q (Stone, IAEA, INDC(NDS)-0833, 2021). A site's number counts its element's sites in the structure's order.", "The remaining notes are on the crystal's structure and ground state.", "r²SCAN can give a metal moments that are too large, or that the real one lacks, and can choose the wrong order."], "caution": "Some of these results are doubtful; see the notes after them.", "values": {"sites": {"Ca": {"Vzz_1e21_V_per_m2": 0.93, "asymmetry": 0.0, "isotope": "43Ca", "quadrupole_coupling_size_MHz": 0.92, "highest_NQR_line_MHz": 0.197}, "Y1": {"Vzz_1e21_V_per_m2": 2.92, "asymmetry": 0.0, "Vzz_axis": "along ⟨111⟩"}, "Y2": {"Vzz_1e21_V_per_m2": 3.91, "asymmetry": 0.17}}}, "structure": {"cell": {"a": 10.357}, "sites": [["Ca", "4a", 0, 0, 0], ["Y", "4b", 0.5, 0.5, 0.5], ["Y", "24d", 0, 0.25, 0.25]], "relaxed_in": "r²SCAN", "starting_structure": "a calculated one from the Alexandria database"}, "ground_state": {"method": "r²SCAN", "program": "dft", "energy_above_hull_meV_per_atom": 97, "magnetic_order": "antiferromagnetic"}, "notes_on_the_results": {"notes": ["The structure's symmetry would allow no gradient at Y1, but the magnetic order, or a distortion too slight to be shown, breaks that symmetry.", "At Ca, a coarser mesh of k-points may change the gradient by up to a quarter, or by 0.04 × 10²¹ V/m² where it is small.", "The gradients are those of the magnetic state, whose order, uneven filling of the orbitals or slight distortion can give a site a gradient or an asymmetry that the structure's symmetry forbids. Where it makes a site's atoms differ, the largest is given. Vzz runs from −1.47 to +3.91 at Y2. An NQR line leaves out the hyperfine field of that order, which would split it.", "The remaining notes are on the crystal's structure and ground state.", "In its magnetic order, a distortion strains the crystal by up to 1.1%, which is averaged out in the structure that is given."]}, "run_times": {"this_property": ["r²SCAN single point with electric field gradients, 2 runs (16 atoms, spin-polarised): 29 s (196 k-points) and 45 s (392 k-points) on 16 vCPUs (AMD EPYC)."]}}